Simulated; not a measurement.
{"formula": "BaB4O6F2", "space_group": "P2_1/c", "property": "effective masses", "method": {"name": "r²SCAN without spin–orbit coupling or phonons, as the bare bands' conductivity masses, averaged over each edge's carriers at 300 K", "program": "The DFT code and BoltzTraP2 26.3.1", "known_error": "We have no test on bands as narrow as its holes', whose masses depend strongly on the functional, and whose real carriers often hop as small polarons, while in our tests the electrons' masses of 12 semiconductors were 8% off HSE06's."}, "notes": ["A carrier's mass is the harmonic mean over directions.", "The distance to the next band is the least at one k-point, among the states within 0.1 eV of the edge.", "Coordinates of k are in the reciprocal axes of the conventional cell.", "The remaining notes are on the crystal's structure and ground state.", "The gap in r²SCAN is typically 20 to 30% too narrow, by our tests."], "values": {"electron_mass_mₑ": 0.64, "electron_masses_by_direction_mₑ": {"along b": 0.53, "at 15° from [10−1]": 0.67, "at 25° from [101]": 0.78}, "electron_density_of_states_mass_mₑ": 0.63, "effective_density_of_conduction_states_at_300_K_per_cm3": 1.3e+19, "conduction_bottom_at": "Γ", "distance_to_the_next_conduction_band_eV": 0.28, "hole_mass_mₑ": 7.5, "hole_masses_by_direction_mₑ": {"along a": 3.6, "along b": 11, "normal to the ab plane": 33}, "hole_density_of_states_mass_mₑ": 9.2, "effective_density_of_valence_states_at_300_K_per_cm3": 7e+20, "valence_top_at": "zone-boundary point k = (0.5, 0.5, −0.5)", "distance_to_the_next_valence_band_eV": 0.0}, "structure": {"cell": {"a": 6.647, "b": 7.743, "c": 13.03, "beta": 119.45}, "sites": [["Ba", "4e", 0.185, 0.1354, 0.2239], ["B", "4e", 0.1195, 0.2144, 0.945], ["B", "4e", 0.1939, 0.6805, 0.0222], ["B", "4e", 0.2617, 0.6813, 0.2236], ["B", "4e", 0.4629, 0.7164, 0.9369], ["O", "4e", 0.0366, 0.2032, 0.5177], ["O", "4e", 0.0568, 0.7129, 0.6781], ["O", "4e", 0.2562, 0.6838, 0.9353], ["O", "4e", 0.3332, 0.2076, 0.4604], ["O", "4e", 0.3467, 0.6631, 0.1389], ["O", "4e", 0.4543, 0.7498, 0.8317], ["F", "4e", 0.1753, 0.0369, 0.9833], ["F", "4e", 0.2066, 0.5116, 0.2498]], "relaxed_in": "r²SCAN", "starting_structure": "a calculated one from the Open Quantum Materials Database"}, "ground_state": {"method": "r²SCAN", "program": "dft", "energy_above_hull_meV_per_atom": 0, "magnetic_order": "none"}, "notes_on_the_results": {"notes": ["Two bands meet at the valence top, to within 5 meV."]}, "run_times": {"this_property": ["r²SCAN single point with band energies, 6 runs (52 atoms, 18 k-points): from 14 s (bands at 5 k-points) to 99 s (bands at 320 k-points) on 16 vCPUs (AMD EPYC), summing to 6.8 min.", "BoltzTraP2, band interpolation and Boltzmann transport (52 atoms, 14 bands, 467 irreducible k-points): 12 s on 4 vCPUs (AMD EPYC).", "Together these used 1.8 vCPU-hours."]}}